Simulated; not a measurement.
{"formula": "La5Cu2Zn5", "space_group": "C2/m", "property": "orbital make-up of the electronic states", "method": {"name": "r²SCAN, with Löwdin's projections of the states", "program": "our DFT code", "known_error": "In our tests on 61 crystals, our DFT code and VASP agreed within 0.05 eV on a centre and 1 point on a share nine times in ten, but another choice of orbitals often changes a share by 10 to 60% of itself, and typically moves a centre by 0.1 eV, or by 0.3 for an early metal's d and 0.7 for a metal's p."}, "notes": ["Our DFT code projects the states on free atoms' orbitals, made orthogonal by Löwdin's method, and our own script averages over energy, so counts and shares are approximate.", "A shell's centre is the mean energy of the middle 80% of its filled states, over all its element's atoms, and its marks are the means around their 10% and 90% points. Its count includes its share of the bonds, so a formally empty shell has one too.", "In our tests against measurement (in arXiv:1505.05245 and arXiv:2007.11150), r²SCAN put the d states of Zn and Cd 1.6 to 3.2 eV too high.", "Energies are from the Fermi level, and states are counted down to −12 eV, or −17 for La 5d and Zn 3d. A shell may have gaps between its marks, so its centre is a mean and needn't be a level. Weight in a distant band can pull a mark far out, and the centre too.", "Densities of states are of both spins, and are converged to about 5%, except beside narrow peaks and in dips. Those at the Fermi level are averaged over about 0.1 eV, so beside a steep edge they take in its tail.", "The rest of the states lies in shells that aren't named, such as most elements' outer s, or in no orbital, as between the atoms. Most metals' empty p shells aren't projected on, so their neighbours' counts and shares take in part of that weight.", "The d shell of La is wide enough to take in part of the neighbours' states, so its weight in the filled states and at the Fermi level can be too high.", "The f shell of La is empty in the free atom, so its count is mixed in from other states, and its weight in the filled states and at the Fermi level depends much on the projection."], "values": {"filled_shells": {"La 5d": {"electrons_per_atom": 2.6, "centre_eV": -1.68, "lower_mark_eV": -4.8, "upper_mark_eV": -0.2}, "La 4f": {"electrons_per_atom": 0.2, "centre_eV": -1.16, "lower_mark_eV": -4.3, "upper_mark_eV": -0.1}, "Cu 3d": {"electrons_per_atom": 9.7, "centre_eV": -3.26, "lower_mark_eV": -3.6, "upper_mark_eV": -3.0}, "Zn 3d": {"electrons_per_atom": 9.9, "centre_eV": -7.32, "lower_mark_eV": -7.5, "upper_mark_eV": -7.0}}, "states_at_the_fermi_level_per_eV_per_atom": 0.95, "mean_states_per_eV_per_atom_in_ranges_from_the_fermi_level": {"−1.5 to 0 eV": 0.7, "−0.3 to 0 eV": 0.91, "0 to 0.3 eV": 1.06, "0 to 1.5 eV": 0.89}, "shares_at_the_fermi_level_percent": {"La 5d": 64, "La 4f": 7, "Cu 3d": 2, "Zn 3d": 1, "the rest": 27}, "states_at_the_fermi_level_per_eV_per_atom_of_its_element": {"La 5d": 1.45, "La 4f": 0.16, "Cu 3d": 0.1, "Zn 3d": 0.012}}, "structure": {"cell": {"a": 16.043, "b": 4.373, "c": 11.712, "beta": 133.99}, "sites": [["La", "2a", 0, 0, 0], ["La", "4i", 0.1029, 0, 0.4065], ["La", "4i", 0.1903, 0, 0.8053], ["Cu", "4i", 0.3483, 0, 0.7354], ["Zn", "2d", 0, 0.5, 0.5], ["Zn", "4i", 0.2602, 0, 0.3325], ["Zn", "4i", 0.4415, 0, 0.1494]], "relaxed_in": "r²SCAN", "starting_structure": "a calculated one from the Alexandria database"}, "ground_state": {"method": "r²SCAN", "program": "our DFT code", "energy_above_hull_meV_per_atom": 68, "magnetic_order": "none"}, "notes_on_the_results": {"notes": ["Within 1.5 eV of the Fermi level the density of states, per eV and atom and averaged over about 0.1 eV, is highest (1.19) at +0.45 eV. It stays above half of that from −1.03 to +1.18 eV. Within 1.5 eV of the Fermi level it is lowest (0.45) at the lower end of that range."]}, "run_times": {"this_property": ["Our DFT code, r²SCAN single point with density of states (12 atoms, 9×9×9 k-mesh, 16×16×16 k-mesh for the density of states): 8.6 min on 16 vCPUs (AMD EPYC)."]}}